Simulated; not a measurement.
{"formula": "Mn3Al2Ge", "space_group": "Cmmm", "property": "plasma frequency and Fermi velocity", "method": {"name": "r²SCAN", "program": "The DFT code and BoltzTraP2 26.3.1", "known_error": "In our tests on 28 metals, its plasma frequencies missed the measured ones by 13% in the median and were mostly too high, most of all in the magnets Fe and FeSn, at 1.7 and 2.6 times the measured."}, "notes": ["BoltzTraP2 interpolated the bands from 204 irreducible k-points. The sums over the Fermi surface are at 300 K, without spin–orbit coupling. The plasma frequency is Drude's, unscreened. All electrons are taken to have one mean free path λ, which isn't calculated. Correlations that make electrons heavier are left out.", "These are the figures of the magnetic order that is given, and can change much with that order.", "The remaining notes are on the crystal's structure and ground state.", "r²SCAN can give a metal moments that are too large, or that the real one lacks, and can choose the wrong order.", "r²SCAN's large moments on Mn made several metals' volumes over 5% too large in our tests."], "caution": "The crystal's structure or ground state is in some doubt; see the notes after the results.", "structure": {"cell": {"a": 3.901, "b": 11.731, "c": 3.64}, "sites": [["Mn", "2a", 0, 0, 0], ["Mn", "4i", 0, 0.3339, 0], ["Al", "4j", 0, 0.1689, 0.5], ["Ge", "2c", 0.5, 0, 0.5]], "relaxed_in": "r²SCAN", "starting_structure": "a calculated one from the Alexandria database"}, "values": {"plasma_frequency_eV": 3.7, "rms_fermi_velocity_1e5_m_per_s": 4.2, "resistivity_times_mean_free_path_1e-16_ohm_m2": 16.0, "lowest_plasma_frequency_eV": 3.14, "highest_plasma_frequency_eV": 4.15, "resistivity_times_mean_free_path_along_best_axis_1e-16_ohm_m2": 12.3, "resistivity_times_mean_free_path_along_worst_axis_1e-16_ohm_m2": 23.0}, "ground_state": {"method": "r²SCAN", "program": "dft", "energy_above_hull_meV_per_atom": 20, "magnetic_order": "antiferromagnetic"}, "notes_on_the_results": {"notes": ["The plasma frequency is 4.15 eV along c, 3.72 along a and 3.14 along b, with a root mean square of 3.70. On their own k-mesh, these sums have 0.41 states per eV and atom at the Fermi level.", "The resistivity times λ is 12.3 × 10⁻¹⁶ Ω m² along c, 15.9 along a and 23.0 along b, with a harmonic mean of 16.0.", "The remaining notes are on the crystal's structure and ground state.", "The crystal's relaxation moved far from the starting structure."]}, "run_times": {"this_property": ["r²SCAN single point with band energies, 3 runs (12 atoms, 540 k-points, spin-polarised): from 15 s (bands at 88 k-points) to 24 s (bands at 320 k-points) on 16 vCPUs (AMD EPYC), summing to 60 s.", "BoltzTraP2, band interpolation and Boltzmann transport, 2 runs (12 atoms, 12 bands): 6 s (88 irreducible k-points) and 7 s (204 irreducible k-points) on 4 vCPUs (Intel Xeon).", "Together these used 17 vCPU-minutes."]}}